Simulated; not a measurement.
{"formula": "Ba2Sr3Al6", "space_group": "P-6m2", "property": "electric field gradients and quadrupole couplings", "method": {"name": "r²SCAN", "program": "dft", "known_error": "In our tests on 74 crystals, none a known magnet or with a U, 83 quadrupole couplings lay typically 10% from the measured ones, but small ones can be far off, and in four salts with nearly degenerate d orbitals Fe's Mössbauer splittings were mostly 1.6 to 3 times too large."}, "notes": ["The gradients are for atoms at rest. Vzz is the tensor's principal value of largest size. A coupling is the size of eQVzz/h, for the isotope's tabulated quadrupole moment Q (Stone, IAEA, INDC(NDS)-0833, 2021). A site's number counts its element's sites in the structure's order.", "The gradients are those of the magnetic state, whose order, uneven filling of the orbitals or slight distortion can give a site a gradient or an asymmetry that the structure's symmetry forbids. Where it makes a site's atoms differ, the largest is given. An NQR line leaves out the hyperfine field of that order, which would split it."], "caution": "Some of these results are doubtful; see the notes after them.", "structure": {"cell": {"a": 5.918, "c": 10.997}, "sites": [["Ba", "2g", 0, 0, 0.1961], ["Sr", "1c", "1/3", "2/3", 0], ["Sr", "2i", "2/3", "1/3", 0.3289], ["Al", "1e", "2/3", "1/3", 0], ["Al", "2h", "1/3", "2/3", 0.3143], ["Al", "3k", 0.1595, 0.8405, 0.5]], "relaxed_in": "r²SCAN", "starting_structure": "a calculated one from the Open Quantum Materials Database"}, "values": {"sites": {"Ba": {"Vzz_1e21_V_per_m2": -3.05, "asymmetry": 0.0, "isotope": "137Ba", "quadrupole_coupling_size_MHz": 17.4, "highest_NQR_line_MHz": 8.7}, "Sr1": {"Vzz_1e21_V_per_m2": -2.21, "asymmetry": 0.0, "isotope": "87Sr", "quadrupole_coupling_size_MHz": 16.3, "highest_NQR_line_MHz": 2.72}, "Sr2": {"Vzz_1e21_V_per_m2": 0.53, "asymmetry": 0.0, "isotope": "87Sr", "quadrupole_coupling_size_MHz": 3.94, "highest_NQR_line_MHz": 0.656}, "Al1": {"Vzz_1e21_V_per_m2": 0.88, "asymmetry": 0.0, "Vzz_axis": "along c (towards a neighbouring Sr)", "isotope": "27Al", "quadrupole_coupling_size_MHz": 3.13, "highest_NQR_line_MHz": 0.938}, "Al2": {"Vzz_1e21_V_per_m2": -0.63, "asymmetry": 0.0, "Vzz_axis": "along c", "isotope": "27Al", "quadrupole_coupling_size_MHz": 2.24, "highest_NQR_line_MHz": 0.671}, "Al3": {"Vzz_1e21_V_per_m2": -1.2, "asymmetry": 0.28, "Vzz_axis": "along c", "isotope": "27Al", "quadrupole_coupling_size_MHz": 4.26, "highest_NQR_line_MHz": 1.26}}}, "ground_state": {"method": "r²SCAN", "program": "dft", "energy_above_hull_meV_per_atom": 17, "magnetic_order": "ferromagnetic", "kind_of_order_is_decided_in_this_method": false}, "notes_on_the_results": {"notes": ["By Löwdin's projections, Al1's p orbital along the axis of Vzz holds 0.75 electrons, and the two across it 0.83 each on average; Al2's p orbital along the axis of Vzz holds 0.79 electrons, and the two across it 0.74 each on average; Al3's p orbital along the axis of Vzz holds 0.77 electrons, and the two across it 0.71 each on average. These counts move charge from anions to cations, so they compare only between sites with like neighbours, and to about 0.03 electron. In our tests an imbalance of under 0.2 electron followed the gradient poorly.", "At Ba, Sr1 and Sr2, a coarser mesh of k-points may change the gradient by up to a quarter, or by 0.04 × 10²¹ V/m² where it is small.", "The remaining notes are on the crystal's structure and ground state.", "The magnetic order is undecided, since the lowest states are too close to rank with confidence. DFT often gives a metal weak moments that the real one lacks, so this one's may not be real."]}, "run_times": {"this_property": ["r²SCAN single point with electric field gradients, 2 runs (11 atoms, spin-polarised): 35 s (405 k-points) and 41 s (726 k-points) on 16 vCPUs (AMD EPYC).", "r²SCAN single point (11 atoms, 405 k-points, spin-polarised): 42 s on 16 vCPUs (AMD EPYC).", "Together these used 31 vCPU-minutes."]}}